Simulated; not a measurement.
{"formula": "Sb2AsSe2", "space_group": "C2/m", "property": "surface energy and band edges", "of": {"face": "(1 0 -1)", "termination": "Sb, with Se at 1.00 Å and As at 2.08 Å beneath it as cut"}, "method": {"name": "r²SCAN+rVV10 on a slab, with HSE06 for the band edges that are marked so", "program": "dft", "known_error": "In our tests on ten faces, ionisation energies were on average 0.4 eV off in HSE06 and 0.8 in r²SCAN, and up to 1.1 and 1.7 too low (MgO), and seven faces' affinities 0.3 and 0.4 eV off on average, and up to 0.9 and 1.2; the surface energy is untested."}, "notes": ["Layers, chains or molecules can stay where the learned potential left them, with forces under the limit, so the outer atoms' moves are unsure.", "The cut isn't flat, but goes round some atoms.", "The cut breaks 7.5 Sb–Se (2.94 Å) bonds per nm², for the two new faces together.", "The slab is bare and stoichiometric. A learned potential (PET-OMat) chose its cut and starting positions, from which r²SCAN+rVV10 relaxed it, with its middle held. A reconstruction may have been missed.", "The values leave out spin–orbit coupling."], "caution": "The crystal's structure or ground state is in some doubt; see the notes after the results.", "values": {"surface_energy_J_per_m2": 0.44, "ionisation_energy_eV": 4.16, "electron_affinity_eV": 4.06, "ionisation_energy_hse06_eV": 4.18, "electron_affinity_hse06_eV": 3.87, "gap_at_face_eV": 0.11, "tensile_surface_stress_averaged_over_directions_N_per_m": 0.0, "outer_atoms_move_out_from_slab_middle_A": {"Sb": -0.45}}, "structure": {"cell": {"a": 11.144, "b": 4.035, "c": 12.978, "beta": 114.29}, "sites": [["Sb", "4i", 0.0875, 0, 0.3982], ["Sb", "4i", 0.288, 0, 0.837], ["As", "4i", 0.1145, 0, 0.0117], ["Se", "4i", 0.328, 0, 0.4207], ["Se", "4i", 0.4805, 0, 0.77]], "relaxed_in": "r²SCAN+rVV10", "starting_structure": "a calculated one, made by putting other elements into a structure from the Materials Project or the Crystallography Open Database and relaxing it with the learned potential PET-OMat", "slab": {"atoms": 40, "thickness_A": 20.0, "surface_cell": {"a": 4.04, "b": 13.18, "gamma": 90.0}}}, "ground_state": {"method": "r²SCAN+rVV10", "program": "dft", "energy_above_hull_meV_per_atom": 0, "magnetic_order": "none"}, "notes_on_the_results": {"notes": ["The remaining notes are on the crystal's structure and ground state.", "In r²SCAN+rVV10, a gap as narrow as this crystal's is often half the real one, or less."]}, "run_times": {"this_property": ["The learned potential PET-OMat, first guess at the structure, which DFT may not use (10 atoms): 6 s on 4 vCPUs (Intel Xeon).", "The learned potential PET-OMat, screening and relaxations of candidate slabs, 3 runs (at most 128 atoms): from 53 s (1 face) to 6.0 min (16 faces) on 16 vCPUs (AMD EPYC), summing to 8.2 min.", "r²SCAN+rVV10 relaxation in a fixed cell (30 atoms, 12 k-points, cell with vacuum, 9 steps): 2.0 min on 4 vCPUs (Intel Xeon 6975P-C).", "r²SCAN+rVV10 relaxation in a fixed cell, 8 runs (cell with vacuum): from 37 s (40 atoms, 12 k-points, 4 steps) to 84 s (30 atoms, 27 k-points, 10 steps) on 16 vCPUs (AMD EPYC), summing to 7.7 min.", "r²SCAN+rVV10 single point, 2 runs: 21 s (10 atoms, 147 k-points) and 51 s (30 atoms, 21 k-points, cell with vacuum) on 4 vCPUs (Intel Xeon 6975P-C).", "r²SCAN+rVV10 single point, 13 runs: from 6 s (10 atoms, 147 k-points) to 63 s (30 atoms, 70 k-points, cell with vacuum) on 16 vCPUs, summing to 6.6 min.", "r²SCAN+rVV10 single point with band energies, 3 runs (40 atoms, 21 k-points, cell with vacuum): from 54 s to 78 s (both of those: bands at 21 k-points) on 16 vCPUs (AMD EPYC), summing to 3.4 min.", "r²SCAN+rVV10 single point with band energies (10 atoms, 100 k-points, bands at 1 k-point): 14 s on 4 vCPUs (AMD EPYC).", "HSE06 single point with band energies, 2 runs (10 atoms, 100 k-points): 55 s (bands at 5 k-points) and 56 s (bands at 7 k-points) on 16 vCPUs (AMD EPYC).", "HSE06 single point, 3 runs (30 atoms, 8 k-points, cell with vacuum): 29 min to 2.7 h each on 16 vCPUs (AMD EPYC), summing to 5.6 h.", "Together these used 97 vCPU-hours.", "These runs were for 4 cuts of its faces together."]}}